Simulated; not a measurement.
{"formula": "In2TeSe", "space_group": "P-6m2", "property": "pair of antisites", "of": {"defect": "In and Te on each other's sites", "ends_as": "another defect, in which an exchanged atom lies far from the site that it was given", "charge": 0}, "method": {"name": "r²SCAN+rVV10 supercell, relaxed in a fixed cell", "program": "dft", "known_error": "It wasn't checked against measurement; in our tests larger cells changed it by up to 0.52 eV, and may change it by more where the two atoms aren't neighbours or leave their sites."}, "notes": ["Two nearby atoms of unlike elements, from among In and Te, were exchanged in a supercell of 72 atoms that repeats every 12.5 Å, and all atoms were relaxed in the fixed cell.", "Only the neutral defect was calculated, though in a crystal with a gap a charged one may cost less.", "An element's sites are numbered in the order in which the structure lists them.", "The values leave out spin–orbit coupling."], "caution": "The crystal's structure or ground state is in some doubt; see the notes after the results.", "structure": {"cell": {"a": 4.169, "c": 17.249}, "sites": [["In", "2g", 0, 0, 0.0803], ["In", "2h", "1/3", "2/3", 0.419], ["Te", "2i", "2/3", "1/3", 0.1647], ["Se", "2g", 0, 0, 0.3504]], "relaxed_in": "r²SCAN+rVV10", "starting_structure": "a calculated one, made by putting other elements into a structure from the Materials Project or the Crystallography Open Database and relaxing it with the learned potential PET-OMat"}, "values": {"energy_to_exchange_two_nearby_atoms_eV": 2.01}, "ground_state": {"method": "r²SCAN+rVV10", "program": "dft", "energy_above_hull_meV_per_atom": 19, "magnetic_order": "none"}, "notes_on_the_results": {"notes": ["The cheapest pair is In1–Te (2.81 Å), whose exchange takes 2.01 eV.", "The exchanged Te ends 1.5 Å and the exchanged In ends 1.5 Å from the site that it was given, so the energy is that of what the swap turns into, and not of a plain pair of antisites. The distances that shorten by 0.4 Å or more, to under 3.6 Å, are 2 In–Te from 4.17 to 2.92 Å, 2 In–Se from 4.01 to 3.08 Å and 2 In–Te from 4.17 to 3.33 Å. In all, 1 Te and 1 In move by 1.5 Å.", "The crystal's gap in r²SCAN+rVV10 is 0.40 eV, and the swap leaves no level deep in it, and no free electrons or holes.", "A learned potential (PET-OMat) gave DFT its first guess. It also pushed the atoms around this pair to look for other minima, and the lowest that it reached in that way led DFT to a higher form. Also relaxed: In1–Te (2.81 Å) from a pushed guess, 0.78 eV higher. A further pair was relaxed only with that potential, which puts In2–Te (5.00 Å) higher, though it can misrank them.", "The remaining notes are on the crystal's structure and ground state.", "In r²SCAN+rVV10, a gap as narrow as this crystal's is often half the real one, or less."]}, "run_times": {"this_property": ["The learned potential PET-OMat, relaxations of a supercell with an antisite pair (72 atoms, 2 defect positions): 80 s on 16 vCPUs (Intel Xeon).", "r²SCAN+rVV10 relaxation in a fixed cell, 3 runs (72 atoms, 2×2×2 k-mesh): from 68 s (6 steps) to 2.2 min (8 steps) on 16 vCPUs (AMD EPYC), summing to 4.5 min.", "r²SCAN+rVV10 single point, 5 runs (72 atoms): from 87 s (2×2×2 k-mesh, spin-polarised) to 3.4 min (3×3×3 k-mesh) on 16 vCPUs, summing to 11 min.", "r²SCAN+rVV10 single point, 2 runs (8 atoms): 9 s (72 k-points) and 10 s (243 k-points) on 4 vCPUs (Intel Xeon 6975P-C).", "Together these used 4.4 vCPU-hours.", "Its runs, timed or not, include those on the perfect crystal."]}}